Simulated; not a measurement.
{"material": "amorphous Hf₇₅Si₁₇Zr₈ oxide", "family": "amorphous high-κ oxides", "design": {"base": "Hf", "second": "Si", "second_percent": 17, "third": "Zr", "third_percent": 8, "fourth": null, "fourth_percent": 0, "nitrogen": 0}, "nominal_atomic_percent": {"Hf": 25.0, "O": 66.67, "Si": 5.67, "Zr": 2.67}, "method": "One cell of this glass, which learned potentials quenched from the melt and DFT then relaxed. One cell's values scatter about the glass's. Springs kept the hot anions from pairing. So fast a quench leaves more disorder than a real glass has, and the composition may really crystallise or unmix. VASP then calculated the cells in r²SCAN+rVV10 at one k-point, without spin. A cell counts as relaxed if no force is over 0.15 eV/Å. A learned potential proposes how the ions follow a strain or a field, and directions in which it slides are pinned. That can leave one cell's modulus a fifth too high. The moduli are Voigt's averages, an upper bound. Neighbours are counted within 1.32 times the cation's usual distance to its three nearest anions, and their means are over the cations. The mean bond length averages each kind of bond's median. The formation energy is from the elements' crystals and molecules, whose runs had their own cutoff and k-meshes, with no correction. The electrons' responses are plain r²SCAN's. The spectrum is of independent electrons on a finer mesh, with the empty bands raised by HSE06's shift. Tauc's line is fitted where α is 30,000 to 200,000 per cm, and no gap is given where it ends well below the cells' lowest transitions. The index is at 633 nm, from ε∞ in a finite field, with that spectrum's dispersion.", "check_against_measurements": {"summary": "Against measurements on dense films and bulk glasses of oxides and oxynitrides, this method's mean error, and its root-mean-square error in a change, were: density 1% low and 5% (45 cases); Young's modulus 18% low and 21% (29 cases); index 1% high and 3% (34 cases); dielectric constant κ 3% low and 37% (76 cases); Tauc gap 13% low and 23% (31 cases, and 1 with no value). Over amorphous materials of all sorts, they were 1% high and 2% for 50 bond lengths, and 1% high and 13% for 53 coordination numbers. No formation energy or thermal conductivity was compared.", "properties": {"density": {"bar": "met", "least_change_taken_as_resolved": "12%"}, "Young's modulus": {"bar": "missed, with an error in a change of 21% (23% among films), against a bar of 11% and 64% for predicting no change", "least_change_taken_as_resolved": "26%"}, "refractive index": {"bar": "missed, with an error in a change of 4.1% among films, against a bar of 3.5% and 19% for predicting no change", "least_change_taken_as_resolved": "7%"}, "dielectric constant κ": {"bar": "missed, with an error in a change of 37% (45% among films), against a bar of 15% and 90% for predicting no change", "least_change_taken_as_resolved": "57%"}, "Tauc gap": {"bar": "missed, with an error in a change of 23%, against a bar of 9% and 39% for predicting no change", "least_change_taken_as_resolved": "26%"}, "mean bond length": {"bar": "missed, with an error in a change of 2.7% among films, against a bar of 2% and 22% for predicting no change", "least_change_taken_as_resolved": "4%"}, "mean coordination number": {"bar": "missed, with an error in a change of 13% (15% among films), against a bar of 10% and 69% for predicting no change", "least_change_taken_as_resolved": "17%"}}}, "atoms_in_the_cell": {"Hf": 25, "O": 68, "Si": 6, "Zr": 3}, "density_g_per_cm3": 7.664, "youngs_modulus_gpa": 111.737, "mean_coordination": 5.941, "mean_bond_length_angstrom": 2.046, "formation_energy_ev_per_atom": -3.573, "static_dielectric_constant": 14.596, "refractive_index": 1.976, "tauc_gap_ev": 5.564, "bulk_modulus_gpa": 88.425, "shear_modulus_gpa": 43.329, "electronic_dielectric_constant": 3.802, "hse06_gap_between_levels_at_gamma_ev": 5.379, "failures": [], "structure_from_the_learned_potential": {"cubic_cell_side_angstrom": 10.947, "positions_angstrom": {"Hf": [[2.919, 5.212, 9.802], [2.652, 0.437, 7.738], [3.406, 9.012, 10.463], [10.407, 10.703, 7.983], [1.393, 9.456, 5.282], [8.179, 4.359, 3.75], [1.032, 10.248, 1.986], [5.18, 6.118, 4.768], [1.169, 2.481, 10.327], [9.563, 5.033, 6.621], [6.276, 10.184, 5.518], [10.644, 6.897, 3.395], [0.273, 7.795, 0.139], [2.725, 6.544, 2.489], [8.754, 8.194, 5.634], [7.1, 2.448, 1.047], [10.905, 2.136, 5.779], [5.527, 5.221, 1.509], [10.167, 4.669, 0.461], [5.054, 2.767, 9.537], [2.015, 5.446, 5.953], [3.305, 1.165, 4.579], [4.654, 9.185, 2.623], [8.996, 7.583, 8.767], [8.668, 2.493, 9.027]], "O": [[8.488, 3.553, 0.131], [0.991, 1.098, 8.734], [1.307, 9.634, 7.537], [0.06, 2.96, 1.285], [4.405, 1.533, 7.851], [6.562, 3.722, 2.583], [2.002, 1.914, 5.995], [0.714, 6.414, 1.567], [3.544, 1.906, 2.742], [10.229, 9.054, 1.35], [10.398, 3.236, 9.612], [2.041, 7.533, 6.119], [5.794, 3.84, 0.164], [1.833, 10.81, 3.768], [1.931, 1.192, 0.794], [6.491, 6.646, 0.49], [1.521, 9.443, 0.256], [9.323, 6.032, 4.887], [9.376, 0.437, 9.76], [4.794, 2.258, 5.331], [3.837, 8.016, 8.658], [10.658, 8.71, 9.302], [0.105, 2.111, 3.819], [4.685, 1.618, 0.332], [2.194, 5.7, 7.971], [8.337, 4.376, 8.136], [0.043, 0.033, 5.963], [6.715, 4.926, 5.493], [1.997, 7.253, 10.054], [3.308, 10.617, 9.392], [5.405, 9.069, 10.798], [1.181, 4.581, 10.624], [3.156, 10.482, 5.974], [10.568, 6.625, 7.666], [5.239, 6.751, 6.815], [6.782, 6.138, 3.103], [0.441, 4.149, 6.401], [1.365, 5.854, 4.033], [6.917, 1.907, 9.855], [6.546, 8.734, 2.275], [3.812, 4.955, 5.634], [8.022, 8.679, 10.436], [4.846, 4.818, 8.931], [4.025, 7.728, 3.883], [10.302, 0.532, 1.819], [8.104, 6.7, 7.112], [8.82, 7.929, 3.326], [9.036, 9.174, 7.462], [6.189, 3.151, 7.597], [9.511, 5.236, 2.418], [6.66, 0.879, 6.486], [6.44, 7.411, 8.965], [3.6, 5.537, 0.749], [10.651, 8.268, 5.124], [9.133, 3.458, 5.323], [6.655, 7.909, 4.805], [2.978, 3.107, 9.674], [1.243, 8.448, 3.128], [9.587, 1.609, 7.405], [5.738, 9.298, 7.198], [9.754, 6.448, 10.397], [3.519, 7.998, 1.398], [7.483, 0.477, 1.277], [4.942, 10.608, 4.039], [8.118, 9.962, 5.048], [8.733, 2.579, 2.644], [4.237, 5.335, 3.111], [3.559, 10.479, 1.517]], "Si": [[7.254, 7.699, 3.26], [5.24, 7.965, 7.884], [5.52, 1.971, 6.709], [3.503, 1.172, 1.313], [6.53, 7.973, 10.567], [10.265, 2.071, 2.429]], "Zr": [[6.434, 5.172, 7.543], [1.386, 7.627, 8.063], [8.858, 10.397, 0.473]]}}, "structure_relaxed_by_dft": {"cubic_cell_side_angstrom": 10.909, "positions_angstrom": {"Hf": [[2.91, 5.191, 9.769], [2.635, 0.445, 7.687], [3.374, 9.002, 10.405], [10.368, 10.655, 7.977], [1.41, 9.401, 5.245], [8.146, 4.336, 3.754], [1.062, 10.211, 1.969], [5.17, 6.111, 4.748], [1.144, 2.478, 10.28], [9.528, 5.006, 6.615], [6.271, 10.164, 5.433], [10.607, 6.853, 3.374], [0.267, 7.769, 0.122], [2.698, 6.53, 2.483], [8.736, 8.162, 5.616], [7.048, 2.426, 1.07], [10.854, 2.116, 5.781], [5.485, 5.196, 1.514], [10.116, 4.651, 0.438], [5.027, 2.728, 9.504], [2.02, 5.392, 5.933], [3.298, 1.164, 4.546], [4.649, 9.157, 2.548], [8.925, 7.557, 8.744], [8.606, 2.469, 9.014]], "O": [[8.441, 3.511, 0.128], [0.977, 1.099, 8.694], [1.315, 9.598, 7.514], [0.049, 2.953, 1.27], [4.4, 1.516, 7.803], [6.523, 3.71, 2.595], [2.014, 1.9, 6.004], [0.712, 6.388, 1.552], [3.49, 1.939, 2.72], [10.234, 9.001, 1.395], [10.341, 3.238, 9.575], [2.052, 7.484, 6.089], [5.751, 3.815, 0.169], [1.805, 10.787, 3.76], [1.889, 1.192, 0.784], [6.431, 6.628, 0.478], [1.494, 9.423, 0.207], [9.287, 5.998, 4.873], [9.353, 0.435, 9.769], [4.79, 2.257, 5.297], [3.839, 8.022, 8.619], [10.608, 8.677, 9.263], [0.137, 2.137, 3.818], [4.675, 1.587, 0.35], [2.19, 5.675, 7.94], [8.303, 4.365, 8.132], [0.055, 0.023, 5.958], [6.702, 4.897, 5.464], [1.99, 7.222, 10.005], [3.299, 10.635, 9.374], [5.368, 9.077, 10.837], [1.163, 4.572, 10.566], [3.165, 10.433, 5.933], [10.516, 6.603, 7.623], [5.237, 6.739, 6.788], [6.754, 6.12, 3.083], [0.441, 4.116, 6.399], [1.363, 5.813, 4.026], [6.874, 1.864, 9.851], [6.561, 8.721, 2.247], [3.832, 4.928, 5.647], [8.006, 8.656, 10.447], [4.831, 4.795, 8.897], [4.048, 7.721, 3.842], [10.282, 0.529, 1.84], [8.059, 6.665, 7.088], [8.807, 7.893, 3.313], [8.997, 9.138, 7.434], [6.2, 3.114, 7.591], [9.47, 5.216, 2.402], [6.667, 0.877, 6.427], [6.434, 7.465, 8.943], [3.574, 5.524, 0.751], [10.636, 8.223, 5.097], [9.106, 3.424, 5.323], [6.644, 7.888, 4.784], [2.968, 3.084, 9.65], [1.31, 8.392, 3.128], [9.54, 1.592, 7.398], [5.735, 9.294, 7.125], [9.708, 6.427, 10.345], [3.483, 7.976, 1.363], [7.448, 0.461, 1.322], [4.925, 10.595, 3.958], [8.122, 9.93, 4.99], [8.704, 2.566, 2.654], [4.205, 5.315, 3.119], [3.466, 10.449, 1.526]], "Si": [[7.243, 7.676, 3.237], [5.242, 7.971, 7.834], [5.522, 1.96, 6.673], [3.457, 1.182, 1.303], [6.502, 7.987, 10.565], [10.242, 2.071, 2.438]], "Zr": [[6.404, 5.141, 7.517], [1.374, 7.591, 8.021], [8.843, 10.362, 0.535]]}}, "run_times": ["melt and quench on the learned potential PET-MAD-S 1.6 (with VASP's single points, to correct its pressure), 6 runs (99 to 102 atoms): 6,581 to 7,286 s each on 4 vCPUs (AMD EPYC).", "r²SCAN+rVV10 relaxation in VASP, 6 runs (99 to 102 atoms): 382 to 2,303 s each on 16 vCPUs (AMD EPYC).", "r²SCAN response to a field in VASP, 4 runs (99 to 102 atoms): 1,429 to 2,939 s each on 16 vCPUs (AMD EPYC).", "r²SCAN+rVV10 force constants in VASP, 4 runs (99 to 102 atoms): 533 to 1,309 s each on 16 vCPUs (AMD EPYC, Intel Xeon).", "r²SCAN+rVV10 elastic constants in VASP, 6 runs (99 to 102 atoms): 954 to 2,277 s each on 16 vCPUs (AMD EPYC, Intel Xeon).", "HSE06 levels in VASP, 4 runs (99 to 102 atoms): 183 to 259 s each on 16 vCPUs (AMD EPYC, Intel Xeon).", "r²SCAN optical spectrum in VASP, 4 runs (99 to 102 atoms): 731 to 986 s each on 16 vCPUs (AMD EPYC, Intel Xeon)."]}